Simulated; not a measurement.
{"subject": "A step of wet etching: the Al–N bond of Al(OH)₂(H₂O)–NH₂, attacked in water by HCl, with 3 further water molecules", "context": "The cluster is a free molecule that stands for one site of AlN, with no lattice to hold it. A metal starts with at most four neighbours here, fewer than it has in many solids, and so may react far more easily than its film. Its levels include its uptake of water, which is taken to be fast, so they aren't like for like with a nonmetal's. It can take up only the case's own few waters, which it shares with any second metal, so it may still have too few. The etchant is met in hydrochloric acid and the SC-2 clean. Clusters and etchants are crossed systematically, so this needn't be a workable etch, and one step's rate isn't a film's etch rate.", "cluster_smiles": "[OH][Al:1]([OH])(<-[OH2])[NH2:2]", "etchant_smiles": "[ClH:3]", "numbered_atoms": "1 is the centre, 2 leaves it, and 3 or an atom like it attacks. Protons on N, O, S and halogens are free to move, so the names are of the starting forms.", "total_charge": 0, "method": {"search": "A learned potential (OrbMol-v2), with a correction for the solvent that we fitted to DFT, searched at random for the complexes, intermediates and saddles, with protons passing directly or by way of the other molecules. It kept only paths on which the named etchant breaks the named bond, though a water may bind the centre too, and which leave the cluster's other bonds whole. So an attack by another of the molecules, on another bond or on a capping group may be faster. Most of that search ran on a quicker network that we taught to copy the potential, which then refined the lowest. A second search tried more of the waters on each metal, and other ways of sharing them and their protons, at the minima and saddles of the likelier paths, and a third did so again at those that then seemed to decide the barrier. DFT converged those that seemed clearly lower, and ωB97M-V chose among them. B3LYP-D4 binds each of a metal's ligands about 10 kJ/mol more weakly than ωB97M-V. That, and its liking for H₃O⁺, were then allowed for in choosing those forms, the paths and the side wells. All structures are closed shells, so no path by way of radicals, or of the solid's own electrons and holes, was searched.", "structures_and_vibrations": "B3LYP-D4 in PySCF, in a C-PCM continuum of water with SMD's radii (but at least 2 Å for metals), then converged the lowest candidates, followed each saddle downhill to both its ends by relaxations in short steps, and gave the vibrations, by differences of its forces. Its basis is def2-SVP on H to F, and def2-TZVP on heavier atoms without the main groups' f functions, with diffuse functions on N, chalcogens and halogens. Every structure, vibration and energy here is from DFT or beyond. ", "energies": "Final energies are single points by PySCF, in the def2-TZVPD basis with density fitting, in SMD's continuum of water at 25 °C, with SMD18's radii for Br and I and at least 2 Å for each metal. Elements past Kr have def2's scalar-relativistic core potentials, and there is no other relativity, no spin–orbit coupling and no counterpoise correction. The second continuum is C-PCM, with 1.2 times the van der Waals radii (1.32 Å for H, and at least 2.4 Å for metals) and no surface tensions. The values in a vacuum are on the same structures. There most ions with two or more negative charges don't bind their last electrons, which only the basis holds in. CCSD(T) is a composite estimate of its basis limit in a vacuum, with ωB97M-V's solvation energy added: Hartree–Fock in quadruple zeta, MP2's correlation extrapolated from triple and quadruple zeta (both by PySCF), and Psi4's DLPNO-CCSD(T) less its local MP2 in triple zeta, with its normal cut-offs, but for a tight one on pairs and looser ones on triples. The bases are jun-cc-pV(n+d)Z for H, B to F and Al to Cl, cc-pwCVnZ for the d block, and aug-cc-pwCVnZ less its highest diffuse shell for the heavier p block, with core potentials from Cu on. The d block's outer cores and the heavier p block's d shells are correlated, and other cores are frozen. On 14 small reactions of ours, the local approximation was 0.014 eV (0.6% of their mean size) from canonical CCSD(T) on average, and at most 0.04 eV (3%), and bound every complex a little too weakly.", "charges_and_bond_orders": "Charges, Wiberg's bond orders (both in intrinsic atomic orbitals) and frontier levels are ωB97M-V's in SMD. Atoms are numbered by their lines in that point's own structure, and angles are in degrees.", "free_energies": "A free energy adds to each method's energy the zero-point and thermal terms of a rigid rotor and harmonic oscillator, with Grimme's free-rotor entropy for soft modes, at 1 mol/L. Each state is the lowest arrangement that was found for it, with no symmetry number or entropy of conformers, so values are for one bond. Changes of conformer and of hydrogen bonds, the moves of protons away from an intermediate's centre or within the reactants' and products' complexes, and a metal's uptake of water are all taken to be fast.", "barriers_and_rates": "The barrier is the largest rise in free energy along the path, from the separate reactants, their complex, or any intermediate that is reached before that rise's top. B3LYP-D4, with estimated thermal terms, judges which minima off the path are so reached. But where such a minimum seemed deep enough to raise the barrier, and its way in lay within about 30 kJ/mol of that top, ωB97M-V at 25 °C settles it for all methods. Every method's barrier is along the path that is lowest by ωB97M-V, which needn't be its own lowest. Rates are Eyring's, with no tunnelling or recrossing. The continuum is that of pure water at 25 °C at every temperature, which is a rough stand-in for a hot or concentrated bath, and its own entropy is counted in the energy. Bringing molecules together costs a gas's entropy here, so a barrier from the separate reactants probably grows too fast with temperature, by roughly 15 kJ/mol in 100 K, and these rates give no reliable activation energy."}, "known_errors": "These calculations missed their check against measurements, in every method. On 31 measured rates of molecules in water, ωB97M-V's barriers are 13 kJ/mol (17%) off on average, which is over a hundredfold in rate. It orders 49 of 53 clearly different pairs of molecules' rates rightly, but its differences are about as far off as the measured ones are large. Against 19 etch rates of Si, Ge and their compounds, each taken as one site's barrier, it's 27 kJ/mol (30%) off, and orders only 16 of 21 clear pairs rightly, so it doesn't predict selectivities. Its 22 activation energies are 30 kJ/mol (51%) too low on average. No molecule tested an oxidation, fluoride's attack on Si, or any bond of Si or Ge but Si–O, and nothing tested HfO₂, ZrO₂, a low-k film or any III–V compound but AlN. For metals, ωB97M-V's barriers are 15 kJ/mol (29%) too low on average for eight exchanges on dissolved Al and Ga. Against nine etch rates of metals' oxides they are 44 (54%) too low, and order only 8 of 14 clear pairs rightly. In our own tests, three new searches in place of the one, with an earlier and less thorough way of following them up, moved 102 barriers by 4 kJ/mol (6%) on average, 13 of them by over 10, and by at most 26. Converging and vibrating the structures again in a triple-zeta basis on every atom moved 21 smaller cases' barriers by 1.2 kJ/mol (1.4%) on average, and by at most 4. The forces leave out the grid's response. Adding it, on a finer grid, moved 34 structures' free energies by 0.3 kJ/mol on average (0.4% of a typical barrier), and by at most 3.", "separate_reactants": {"about": "The zero of every level is the cluster alone at 1 mol/L, and the etchant together with its waters at 1 mol/L, each in the continuum. That leaves out the coming together of Cl⁻ and H₃O⁺ from a dilute bath, whose free energy is +22 kJ/mol by ωB97M-V at 1 mol/L, from three waters round each. The cluster's form has NH₃(Al) and OH(Al) in place of the named form's NH₂(Al) and OH₂(Al), since none was found that is clearly lower by ωB97M-V. Its metal has taken up no more water there, so the other levels include any that it then binds.", "cluster": {"centre": "Al2", "centre's_charge": 1.56, "centre's_neighbours": [{"atoms": "Al2–N1", "group": "NH₃, which leaves", "length_ang": 1.962, "bond_order": 0.38, "charge": -0.83, "hydrogen_bonds_accepted": 0}, {"atoms": "Al2–O3", "group": "OH", "length_ang": 1.749, "bond_order": 0.64, "charge": -1.0, "hydrogen_bonds_accepted": 0, "angle_from_the_leaving_atom": 107}, {"atoms": "Al2–O4", "group": "OH", "length_ang": 1.744, "bond_order": 0.64, "charge": -1.0, "hydrogen_bonds_accepted": 0, "angle_from_the_leaving_atom": 100}, {"atoms": "Al2–O5", "group": "OH", "length_ang": 1.749, "bond_order": 0.64, "charge": -1.0, "hydrogen_bonds_accepted": 0, "angle_from_the_leaving_atom": 106}], "highest_filled_eV": -10.86, "lowest_empty_eV": 0.547}, "etchant_with_its_waters": {"molecules": "Cl⁻ + H₃O⁺ + 2 H₂O", "highest_filled_eV": -9.665}}, "mechanism": "binding first: the metal takes a new group, beside its waters or in place of one, and the bond breaks afterwards", "lowest_path_found": [{"point": "the reactants' complex", "molecules": "AlH₉NO₄⁺ + Cl⁻ + 2 H₂O", "free_energy_at_25_C_kJ_per_mol": {"ωB97M-V": -23.3, "PBE0-D3(BJ)": -20.0, "r²SCAN-D4": -23.5, "LC-ωPBE-D3(BJ)": -20.4, "CCSD(T)": -25.8, "ωB97M-V in C-PCM": -32.3}, "energy_without_thermal_terms_by_ωB97M-V_kJ_per_mol": -90.3, "centre": "Al2", "centre's_charge": 1.51, "centre's_neighbours": [{"atoms": "Al2–N5", "group": "NH₃, which leaves", "length_ang": 2.021, "bond_order": 0.36, "charge": -0.8, "hydrogen_bonds_accepted": 0}, {"atoms": "Al2–O1", "group": "OH₂", "length_ang": 1.872, "bond_order": 0.41, "charge": -0.75, "hydrogen_bonds_accepted": 0, "angle_from_the_leaving_atom": 88}, {"atoms": "Al2–O3", "group": "OH", "length_ang": 1.776, "bond_order": 0.58, "charge": -0.94, "hydrogen_bonds_accepted": 1, "angle_from_the_leaving_atom": 90}, {"atoms": "Al2–O4", "group": "OH", "length_ang": 1.759, "bond_order": 0.64, "charge": -0.99, "hydrogen_bonds_accepted": 0, "angle_from_the_leaving_atom": 90}, {"atoms": "Al2–O7", "group": "OH₂", "length_ang": 2.008, "bond_order": 0.34, "charge": -0.71, "hydrogen_bonds_accepted": 0, "angle_from_the_leaving_atom": 174}], "imaginary_modes_counted_as_real_per_cm": ["12i"]}, {"point": "saddle 1", "what": "Between the two ends of its descents, Al2–Cl6 forms and H18 moves from O7 to O3.", "unstable_mode_per_cm": "574i", "that_mode_mostly_changes": ["O7–H18", "O3–H18"], "free_energy_at_25_C_kJ_per_mol": {"ωB97M-V": 1.5, "PBE0-D3(BJ)": -1.2, "r²SCAN-D4": -2.0, "LC-ωPBE-D3(BJ)": 3.4, "CCSD(T)": 6.1, "ωB97M-V in C-PCM": -13.8}, "energy_without_thermal_terms_by_ωB97M-V_kJ_per_mol": -53.6, "centre": "Al2", "centre's_charge": 1.52, "centre's_neighbours": [{"atoms": "Al2–N5", "group": "NH₃, which leaves", "length_ang": 1.936, "bond_order": 0.42, "charge": -0.83, "hydrogen_bonds_accepted": 0}, {"atoms": "Al2–O1", "group": "OH", "length_ang": 1.75, "bond_order": 0.61, "charge": -0.94, "hydrogen_bonds_accepted": 1, "angle_from_the_leaving_atom": 111}, {"atoms": "Al2–O3", "group": "OH₂", "length_ang": 1.808, "bond_order": 0.48, "charge": -0.81, "hydrogen_bonds_accepted": 0, "angle_from_the_leaving_atom": 104}, {"atoms": "Al2–O4", "group": "OH", "length_ang": 1.749, "bond_order": 0.61, "charge": -0.94, "hydrogen_bonds_accepted": 1, "angle_from_the_leaving_atom": 111}, {"atoms": "Al2–Cl6", "group": "Cl", "length_ang": 3.171, "bond_order": 0.18, "charge": -0.82, "hydrogen_bonds_accepted": 0, "angle_from_the_leaving_atom": 75}], "other_changing_bonds": [{"atoms": "O3–H18", "length_ang": 1.195, "bond_order": 0.43}, {"atoms": "O7–H18", "length_ang": 1.226, "bond_order": 0.4}]}, {"point": "intermediate 1", "what": "an intermediate with the bond whole, and a new group other than water on the metal", "molecules": "AlH₇NO₃Cl + 3 H₂O", "free_energy_at_25_C_kJ_per_mol": {"ωB97M-V": -13.6, "PBE0-D3(BJ)": -11.0, "r²SCAN-D4": -12.0, "LC-ωPBE-D3(BJ)": -12.9, "CCSD(T)": -19.2, "ωB97M-V in C-PCM": -28.4}, "energy_without_thermal_terms_by_ωB97M-V_kJ_per_mol": -80.9, "centre": "Al2", "centre's_charge": 1.35, "centre's_neighbours": [{"atoms": "Al2–N5", "group": "NH₃, which leaves", "length_ang": 2.055, "bond_order": 0.36, "charge": -0.8, "hydrogen_bonds_accepted": 0}, {"atoms": "Al2–O1", "group": "OH", "length_ang": 1.783, "bond_order": 0.57, "charge": -0.94, "hydrogen_bonds_accepted": 1, "angle_from_the_leaving_atom": 93}, {"atoms": "Al2–O3", "group": "OH", "length_ang": 1.781, "bond_order": 0.57, "charge": -0.94, "hydrogen_bonds_accepted": 1, "angle_from_the_leaving_atom": 92}, {"atoms": "Al2–O4", "group": "OH₂", "length_ang": 1.97, "bond_order": 0.34, "charge": -0.72, "hydrogen_bonds_accepted": 0, "angle_from_the_leaving_atom": 177}, {"atoms": "Al2–Cl6", "group": "Cl", "length_ang": 2.245, "bond_order": 0.69, "charge": -0.54, "hydrogen_bonds_accepted": 0, "angle_from_the_leaving_atom": 89}]}, {"point": "saddle 2", "what": "Between the two ends of its descents, Al2–N5 breaks.", "unstable_mode_per_cm": "151i", "that_mode_mostly_changes": ["Al2–N5"], "free_energy_at_25_C_kJ_per_mol": {"ωB97M-V": 20.2, "PBE0-D3(BJ)": 21.1, "r²SCAN-D4": 21.3, "LC-ωPBE-D3(BJ)": 22.6, "CCSD(T)": 18.2, "ωB97M-V in C-PCM": 7.2}, "energy_without_thermal_terms_by_ωB97M-V_kJ_per_mol": -33.2, "centre": "Al2", "centre's_charge": 1.38, "centre's_neighbours": [{"atoms": "Al2–N5", "group": "NH₃, which leaves", "length_ang": 3.049, "bond_order": 0.1, "charge": -0.84, "hydrogen_bonds_accepted": 1}, {"atoms": "Al2–O1", "group": "OH", "length_ang": 1.749, "bond_order": 0.59, "charge": -0.95, "hydrogen_bonds_accepted": 1, "angle_from_the_leaving_atom": 70}, {"atoms": "Al2–O3", "group": "OH", "length_ang": 1.75, "bond_order": 0.6, "charge": -0.94, "hydrogen_bonds_accepted": 1, "angle_from_the_leaving_atom": 82}, {"atoms": "Al2–O4", "group": "OH₂", "length_ang": 1.848, "bond_order": 0.42, "charge": -0.75, "hydrogen_bonds_accepted": 0, "angle_from_the_leaving_atom": 170}, {"atoms": "Al2–Cl6", "group": "Cl", "length_ang": 2.174, "bond_order": 0.79, "charge": -0.48, "hydrogen_bonds_accepted": 0, "angle_from_the_leaving_atom": 83}]}, {"point": "the products' complex", "molecules": "AlH₃O₃Cl⁻ + NH₄⁺ + 3 H₂O", "free_energy_at_25_C_kJ_per_mol": {"ωB97M-V": -31.2, "PBE0-D3(BJ)": -33.5, "r²SCAN-D4": -30.6, "LC-ωPBE-D3(BJ)": -30.7, "CCSD(T)": -34.9, "ωB97M-V in C-PCM": -47.2}, "energy_without_thermal_terms_by_ωB97M-V_kJ_per_mol": -91.5, "centre": "Al2", "centre's_charge": 1.39, "centre's_neighbours": [{"atoms": "Al2–N5", "group": "NH₄, which leaves", "length_ang": 3.774, "bond_order": 0, "charge": -0.62, "hydrogen_bonds_accepted": 0}, {"atoms": "Al2–O1", "group": "OH", "length_ang": 1.76, "bond_order": 0.58, "charge": -0.95, "hydrogen_bonds_accepted": 1}, {"atoms": "Al2–O3", "group": "OH", "length_ang": 1.764, "bond_order": 0.58, "charge": -0.95, "hydrogen_bonds_accepted": 1}, {"atoms": "Al2–O4", "group": "OH", "length_ang": 1.759, "bond_order": 0.58, "charge": -0.95, "hydrogen_bonds_accepted": 1}, {"atoms": "Al2–Cl6", "group": "Cl", "length_ang": 2.2, "bond_order": 0.76, "charge": -0.51, "hydrogen_bonds_accepted": 0}]}], "barrier": {"at_25_C_kJ_per_mol": {"ωB97M-V": 43.5, "PBE0-D3(BJ)": 41.0, "r²SCAN-D4": 44.7, "LC-ωPBE-D3(BJ)": 43.0, "CCSD(T)": 44.0, "ωB97M-V in C-PCM": 39.5}, "range_over_the_methods_kJ_per_mol": 5.2, "that_range_as_percent_of_ωB97M-V's_barrier": 12, "by_ωB97M-V_it_runs": "from the reactants' complex to saddle 2", "its_parts_by_ωB97M-V_kJ_per_mol": {"energy_in_a_vacuum": -0.8, "the_continuum": 57.9, "zero_point_energy": -10.9, "thermal_enthalpy": 2.4, "minus_T_times_entropy": -5.1}, "the_same_rise_by_the_structures'_B3LYP-D4_kJ_per_mol": 42.2}, "rates": [{"celsius": 25, "barrier_by_ωB97M-V_kJ_per_mol": 43.5, "log10_of_the_rate_per_second_with_1_mol_per_L_of_etchant_with_its_parts_together": {"ωB97M-V": 5.2, "PBE0-D3(BJ)": 5.6, "r²SCAN-D4": 5.0, "LC-ωPBE-D3(BJ)": 5.3, "CCSD(T)": 5.1, "ωB97M-V in C-PCM": 5.9}}, {"celsius": 80, "barrier_by_ωB97M-V_kJ_per_mol": 42.9, "log10_of_the_rate_per_second_with_1_mol_per_L_of_etchant_with_its_parts_together": {"ωB97M-V": 6.5, "PBE0-D3(BJ)": 6.9, "r²SCAN-D4": 6.3, "LC-ωPBE-D3(BJ)": 6.6, "CCSD(T)": 6.4, "ωB97M-V in C-PCM": 7.1}}], "net_reaction": {"about": "That bond's reaction with the neutral reagent, between separate molecules in the continuum with no explicit water, each at 1 mol/L but for water, which is pure. The form of [NH2][Al]([OH])([OH])<-[OH2] that is used has NH₃(Al) and OH(Al) in place of the named form's NH₂(Al) and OH₂(Al), since none was found that is clearly lower by ωB97M-V. Against eight measured equilibria, ωB97M-V's net reactions are 28 kJ/mol (109%) too favourable for the four in which HF replaces a borate's OH, and 6 (47%) off on average for the rest.", "smiles": "Cl + [NH2][Al]([OH])([OH])<-[OH2] >> N + [OH][Al]([OH])(<-[OH2])[Cl]", "free_energy_at_25_C_kJ_per_mol": {"ωB97M-V": -12.5, "PBE0-D3(BJ)": -12.5, "r²SCAN-D4": -11.4, "LC-ωPBE-D3(BJ)": -8.8, "CCSD(T)": -12.3, "ωB97M-V in C-PCM": -9.4}, "energy_without_thermal_terms_by_ωB97M-V_kJ_per_mol": -13.3}, "starts_in_the_search": 10271, "series": ["Al(OH)₂(H₂O) bound to an element of group V, in which what changes is the group that leaves", "M(OH)₂(H₂O)–NH₂, in which what changes is the element M", "Al(OH)₂(H₂O)–NH₂ with each etchant"], "structures_ang": {"the separate cluster": ["N 0.044 1.332 0.649", "Al 0.070 -0.486 -0.088", "O 0.920 -0.395 -1.613", "O 0.984 -1.314 1.146", "O -1.597 -1.011 -0.168", "H -0.471 1.987 0.052", "H -0.399 1.371 1.574", "H 0.423 -0.130 -2.399", "H 1.140 -2.263 1.052", "H 0.987 1.721 0.762", "H -2.101 -0.812 -0.968"], "the reactants' complex": ["O -0.992 -0.908 0.224", "Al 0.817 -0.694 -0.206", "O 1.541 0.872 0.215", "O 1.661 -2.003 -1.024", "N 0.231 0.055 -1.988", "Cl -1.393 -2.338 2.868", "O 1.197 -1.423 1.627", "O -0.271 2.852 0.035", "O -2.408 1.216 -0.174", "H -1.258 -1.366 1.071", "H 1.956 0.923 1.087", "H -0.332 0.907 -1.910", "H 2.078 -2.690 -0.490", "H -0.320 -0.611 -2.538", "H 1.043 0.299 -2.562", "H -3.031 1.416 0.541", "H 0.443 -1.811 2.157", "H 1.960 -2.011 1.744", "H -0.072 3.366 -0.761", "H 0.449 2.163 0.093", "H -1.614 -0.110 0.090", "H -1.686 1.898 -0.100"], "saddle 1": ["O -1.319 0.928 -0.780", "Al -0.830 -0.163 0.499", "O 0.483 0.694 1.398", "O -0.071 -1.693 0.119", "N -2.245 -0.380 1.802", "Cl -3.103 -1.768 -1.022", "O 2.377 1.055 -0.058", "O 0.817 2.129 -1.930", "O 2.467 -1.504 -0.761", "H -1.997 0.532 -1.352", "H 0.264 1.489 1.909", "H -1.967 -0.931 2.622", "H -0.662 -2.263 -0.401", "H -3.015 -0.885 1.339", "H -2.626 0.506 2.152", "H 1.537 -1.668 -0.441", "H 1.916 1.490 -0.836", "H 1.454 0.913 0.736", "H -0.014 1.690 -1.599", "H 0.947 1.792 -2.829", "H 3.033 -2.073 -0.218", "H 2.555 0.111 -0.351"], "intermediate 1": ["O -1.127 0.350 -1.244", "Al -1.148 -0.504 0.321", "O -0.044 -0.097 1.657", "O 0.248 -1.733 -0.330", "N -2.636 0.700 1.067", "Cl -2.523 -2.269 0.504", "O 2.586 0.390 1.560", "O 1.123 1.267 -2.374", "O 2.521 -0.634 -0.982", "H -1.798 1.031 -1.389", "H -0.380 0.497 2.341", "H -2.924 0.428 2.012", "H -0.019 -2.336 -1.041", "H -3.485 0.671 0.494", "H -2.357 1.685 1.121", "H 1.143 -1.337 -0.605", "H 1.611 0.185 1.639", "H 3.022 -0.191 2.201", "H 0.263 0.929 -1.994", "H 1.068 1.095 -3.325", "H 2.701 -0.227 -0.099", "H 2.154 0.100 -1.535"], "saddle 2": ["O -1.135 0.295 -1.103", "Al -0.859 -0.908 0.137", "O -0.011 -0.447 1.597", "O 0.384 -1.967 -0.728", "N -2.849 1.170 1.147", "Cl -2.522 -2.261 0.501", "O 2.574 0.282 1.239", "O 0.942 1.209 -2.548", "O 2.453 -0.682 -1.308", "H -1.736 0.962 -0.728", "H -0.467 0.119 2.235", "H -3.786 1.094 0.743", "H 0.604 -2.842 -0.369", "H -2.703 2.160 1.359", "H -2.890 0.687 2.048", "H 1.288 -1.487 -0.999", "H 1.637 0.017 1.440", "H 3.122 -0.227 1.855", "H 0.142 0.944 -2.015", "H 1.136 2.120 -2.283", "H 2.643 -0.305 -0.410", "H 2.032 0.064 -1.811"], "the products' complex": ["O -2.094 -1.133 0.497", "Al -0.595 -1.865 1.059", "O 0.448 -2.150 -0.335", "O 0.052 -0.708 2.215", "N 0.715 0.160 -1.844", "Cl -0.992 -3.785 2.057", "O 0.130 1.854 1.285", "O -1.709 1.210 -0.747", "O 2.416 1.764 -0.192", "H -2.702 -1.691 -0.005", "H 1.276 -2.631 -0.194", "H 0.881 -0.931 2.662", "H -2.540 1.629 -1.013", "H 1.447 0.757 -1.405", "H 0.681 -0.766 -1.343", "H -1.955 0.349 -0.305", "H 0.910 0.028 -2.841", "H 2.647 2.656 -0.489", "H -0.554 1.807 0.583", "H 0.121 0.940 1.672", "H -0.204 0.625 -1.712", "H 1.621 1.881 0.394"]}, "run_times": ["search by a learned potential (OrbMol-v2) plus a model of solvation, 9 runs (11 to 22 atoms): 48 to 1,081 s each on 16 vCPUs (AMD EPYC, Intel Xeon).", "convergence of saddles, with the descents to their ends, by B3LYP-D4 in C-PCM water, in PySCF, 2 runs (22 atoms): 438 to 526 s each on 8 vCPUs (Intel Xeon).", "relaxation of the lowest candidates by B3LYP-D4 in C-PCM water, in PySCF, 3 runs (22 atoms): 255 to 304 s each on 8 vCPUs (Intel Xeon).", "vibrations by B3LYP-D4 in C-PCM water, in PySCF, 5 runs (22 atoms): 424 to 599 s each on 16 vCPUs (AMD EPYC, Intel Xeon).", "def2-TZVPD single points in PySCF, in four functionals in SMD water, and in ωB97M-V also in C-PCM and a vacuum, 10 runs (2 to 22 atoms): 9 to 653 s each on 4 vCPUs (AMD EPYC, Intel Xeon).", "relaxation of the lowest candidates by B3LYP-D4 in C-PCM water, in PySCF, 5 runs (2 to 11 atoms): 16 to 324 s each on 4 vCPUs (AMD EPYC, Intel Xeon).", "vibrations by B3LYP-D4 in C-PCM water, in PySCF, 5 runs (2 to 11 atoms): 7 to 170 s each on 4 vCPUs (AMD EPYC, Intel Xeon).", "search by a learned potential (OrbMol-v2) plus a model of solvation, 3 runs (2 to 9 atoms): 9 to 286 s each on 4 vCPUs (AMD EPYC)."]}